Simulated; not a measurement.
{"formula": "KBaHgBi", "space_group": "F-43m", "property": "spin–orbit splittings at the band edges", "method": {"name": "r²SCAN with spin–orbit coupling", "program": "dft", "known_error": "In our tests on 11 semiconductors with no atom heavier than tellurium, r²SCAN's split-off energies were typically 5% under the measured ones (in Carrier and Wei, arXiv:cond-mat/0403409), while its gaps are usually too narrow, and its spin splittings have had only one test against measurement (Sakano et al., arXiv:1205.3005)."}, "notes": ["The bands, and so the gap, were made self-consistent with spin–orbit coupling, with no atom moved.", "Coordinates of k are in the reciprocal axes of the conventional cell.", "The remaining notes are on the crystal's structure and ground state.", "The ground state's two gaps alone don't show whether spin–orbit coupling has inverted the bands.", "Without spin–orbit coupling, the gap in r²SCAN+rVV10 of a compound of Pb, Bi or Po can be far wider than the real one, as it is in PbTe and Bi₂Te₃.", "With spin–orbit coupling a gap in r²SCAN+rVV10 is usually too narrow, unless the bands are inverted, so it needn't be nearer the real one than the gap without."], "caution": "Some of these results are doubtful; see the notes after them.", "structure": {"cell": {"a": 8.329}, "sites": [["K", "4a", 0, 0, 0], ["Ba", "4b", 0.5, 0.5, 0.5], ["Hg", "4c", 0.25, 0.25, 0.25], ["Bi", "4d", 0.75, 0.75, 0.75]], "relaxed_in": "r²SCAN+rVV10", "starting_structure": "a calculated one from the Open Quantum Materials Database"}, "values": {"r²SCAN_gap_without_the_coupling_eV": 0.93, "r²SCAN_gap_with_the_coupling_eV": 0.65, "valence_top_at": "near k = (0.53, 0.49, 0.47)", "conduction_bottom_at": "near k = (0.41, 0.04, 0.01)", "valence_spin_splitting_meV": 99, "valence_spin_splitting_coefficient_α_eV_Å": 1.6, "conduction_spin_splitting_meV": 12}, "ground_state": {"method": "r²SCAN+rVV10", "program": "dft", "energy_above_hull_meV_per_atom": 0, "magnetic_order": "none"}, "notes_on_the_results": {"notes": ["In so narrow a gap the coupling may have inverted the bands, which this calculation doesn't check.", "Without the coupling, neither edge is a threefold level that lies clear of the other bands, so no split-off energy is given.", "Spins at the valence edge: the band's two branches lie 99 meV apart. The edge lies 0.034 Å⁻¹ from L, where time reversal makes them meet, and 26 meV higher than the band there. Near L they part by 2αk, with a linear coefficient α of 1.64 eV Å across [1 1 1] and next to nothing along it. The spins circle round the point at right angles to k, in Rashba's pattern. Their component along any one axis makes up at most 50% of their squared length, with each direction of k weighted by its splitting squared. The points that are equivalent to it, or nearly, have other axes, and over them all the share is 33%. Rashba's pattern makes up 100% of the spins' squared length, with the same weights.", "Spins at the conduction edge: the band's two branches lie 12 meV apart. The edge is a valley away from the k-points at which time reversal makes them meet, so it has no linear coefficient. Of such points the band comes nearest to the edge at L, 57 meV higher, near which its branches part by 2αk, with α of 1.72 eV Å across [1 1 1] and next to nothing along it."]}, "run_times": {"this_property": ["r²SCAN single point, 2 runs (4 atoms): 4 s (4×4×4 k-mesh) and 5 s (7×7×7 k-mesh) on 4 vCPUs (Intel Xeon).", "r²SCAN single point with band energies, 5 runs (4 atoms, 4×4×4 k-mesh): from 5 s (bands at 24 k-points) to 6 s (bands at 34 k-points) on 4 vCPUs, summing to 26 s.", "r²SCAN+SOC single point with band energies (4 atoms, 4×4×4 k-mesh, with a search for the band edges over many further k-points): 15 s on 16 vCPUs (Intel Xeon).", "Together these used 6.3 vCPU-minutes."]}}